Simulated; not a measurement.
{"property": "how strain changes a hop's barrier", "host": "hcp Ti", "formula": "Ti", "defect": "Cu on a site of Ti paired with a vacancy of Ti", "symbol": "Cu_Ti–v_Ti", "method": "Plane-wave PAW DFT, in a supercell of 96 sites with 4×4×3 k-points, Methfessel–Paxton smearing of 0.2 eV and the defect's own symmetry, at 0 K and without vibrations, dispersion or spin–orbit coupling. The starts are the lowest form and the highest saddle of the lowest path for long-range travel that a search with elastic bands had found in r²SCAN, without strain and with an older build. That path keeps the vacancy within 4.2 Å of the guest. PBEsol relaxed the atoms to 0.005 eV/Å without strain, and to 0.01 at each strain of the series. The saddle, to twice those forces, came from a minimum-mode search on 2×2×2 k-points that tested its curvature and order once but not its ends, and was mostly followed by relaxations across that mode and our own Newton steps along it. r²SCAN and RPBE each moved the atoms again, without strain. Each method has its own lattice and elastic constants, and its cutoff's middle is 390 eV in PBEsol, 450 eV in r²SCAN and 390 eV in RPBE. Each relaxed cell was searched for lower electronic states of that symmetry. A strained one starts from the unstrained structure and magnetic order, so another form may come lower under strain. Dipoles come from the stress less the perfect supercell's, averaged over the defect's own symmetry.", "known_error": "This kind missed its check against measurements. The main methods missed five measured migration volumes, all small and four of them in metals, by 93% of their mean size on average, and one in its sign. PBEsol came within 15% on average of ten activation volumes of diffusion in Cu, Ag, Au and Al, but those are mostly the vacancy's formation. Five interstitials' anisotropies at rest in bcc metals came within 4% on average, though four were measured only as one range. No compound or saddle's anisotropy was checked. The k-mesh suits the barrier and the migration volume, in which its error mostly cancels, but is coarse for each state's own relaxation volume and dipole. ", "definitions": "Strain and stress are positive in tension. The conventional cell's a lies along x and its b in the plane of x and y, and tensors are listed as xx, yy, zz, yz, xz and xy. The elastic dipole is minus the formation energy's slope in the strain, with the atoms' chemical potentials fixed. The relaxation volume is that energy's slope in the pressure, where 1 Å³ is 6.24 meV/GPa. It's the crystal's change of volume at a fixed number of sites. An atom's listed neighbours are only its nearest, and may leave out bonds that are over about a tenth longer. So these volumes and the series leave out the new site that a vacancy's atom may take elsewhere, which its formation volume and enthalpy would include. The barrier is the saddle's energy over the lowest form's, which needn't lie beside it, and leaves out the defect's formation. The migration dipole is the saddle's less the mean over the lowest form's orientations, and a positive migration volume means that pressure raises the barrier. Under biaxial strain the crystal is a film on the named plane with a free face, and under uniaxial stress a bar along the named direction with free sides, both by linear elasticity. Slopes are for the printed orientation under each equivalent plane or direction. The series takes at each sign the one that lowers the energy most, as if the defect could turn, and does so for the form and the saddle separately, so it gives the easiest copy of this hop, which needn't be enough for long-range travel. The barrier's slopes hold only while a strain splits the lowest form's orientations by less than kT.", "notes": ["In this host the slopes under biaxial strain or uniaxial stress may depend on the k-mesh. In three of eight repeats on a finer k-mesh in non-cubic metals, a single defect's slope under biaxial strain or uniaxial stress moved by 12 to 17%, while its volume held.", "Another form lay within 0.15 eV of the lowest, and could fall below it under strain.", "Without strain, one such path runs only within one plane, or any equivalent one, and the search found none as low that spreads further."], "host_crystal": {"space_group": "P6_3/mmc", "a_b_c_Å": {"PBEsol": [2.901, 2.901, 4.589], "r²SCAN": [2.935, 2.935, 4.637], "RPBE": [2.967, 2.967, 4.695]}, "volume_per_atom_Å3": {"PBEsol": 16.72, "r²SCAN": 17.3, "RPBE": 17.89}, "bulk_modulus_GPa": {"PBEsol": 120, "r²SCAN": 118, "RPBE": 106}, "elastic_constants_in_PBEsol_GPa": {"C11": 178, "C12": 95, "C13": 82, "C33": 201, "C44": 41, "C66": 41}}, "lowest_form": {"structure_in_PBEsol": {"point_group_within_0.04_Å": "m", "in_words": "One Cu has 11 Ti at 2.77 to 2.91 Å, and lies on a site of Ti, which in the perfect crystal has 12 neighbours at a mean 2.87 Å. A site of Ti, which in the perfect crystal has 12 neighbours at a mean 2.87 Å, is empty, with 11 Ti at 2.73 to 2.97 Å and 1 Cu at 2.88 Å from its middle.", "nearest_atoms_Å": ["Cu -0.74 0.43 -1.16", "Ti 0.64 -2.04 -1.05", "Ti 2.08 0.47 -1.05", "Ti -0.59 2.01 1.11", "Ti -2.04 -0.49 1.11", "Ti 0.73 -0.42 -3.35", "Ti -0.71 2.06 -3.40", "Ti -2.14 -0.41 -3.40", "Ti 0.75 -2.09 3.40", "Ti 2.19 0.40 3.40", "Ti -0.70 0.41 3.41", "Ti -2.18 2.88 -1.11", "Ti -3.58 0.45 -1.11", "Ti 2.23 -2.92 1.15", "Ti 3.64 -0.48 1.15", "Ti 0.77 2.92 -1.17", "Ti -2.14 -2.13 -1.17", "Ti 2.21 2.15 1.18", "Ti -0.76 -2.99 1.18"]}, "change_in_the_cell's_moment_μB": {"PBEsol": 0.0, "r²SCAN": 0.5, "RPBE": 0.0}, "guest's_moment_μB": {"PBEsol": 0.0, "r²SCAN": 0.0, "RPBE": 0.0}, "elastic_dipole_eV": {"PBEsol": [-10.2, -8.2, -10.4, -0.3, 0.5, 1.8], "r²SCAN": [-9.2, -7.5, -8.6, -0.4, 0.7, 1.5], "RPBE": [-8.6, -6.8, -8.9, -0.3, 0.6, 1.6]}, "relaxation_volume_Å3": {"PBEsol": -12.8, "r²SCAN": -11.5, "RPBE": -12.3}}, "saddle": {"structure_in_PBEsol": {"point_group_within_0.04_Å": "mm2", "in_words": "One Cu lies between the sites, with 1 Ti at 2.47 Å and 3 Ti at 2.65 to 2.75 Å. A site of Ti, which in the perfect crystal has 12 neighbours at a mean 2.87 Å, is empty, with 10 Ti at 2.75 to 2.92 Å and 1 Ti at 3.11 Å from its middle. A second has the same distances.", "nearest_atoms_Å": ["Cu -0.17 -0.10 0.00", "Ti -2.30 -1.33 0.00", "Ti 0.89 0.51 2.36", "Ti 0.89 0.51 -2.36", "Ti 2.21 -2.02 2.22", "Ti 2.21 -2.02 -2.22", "Ti -0.64 2.92 2.22", "Ti -0.64 2.92 -2.22", "Ti 2.22 1.28 0.00", "Ti -0.63 -2.02 2.21", "Ti -0.63 -2.02 -2.21", "Ti -2.06 0.46 2.21", "Ti -2.06 0.46 -2.21", "Ti 3.66 -1.15 0.00", "Ti 0.84 3.75 0.00", "Ti -3.53 1.36 0.00", "Ti -0.59 -3.74 0.00", "Ti -2.14 3.78 0.00", "Ti 2.21 -3.75 0.00"]}, "elastic_dipole_eV": {"PBEsol": [-4.6, -8.3, -10.9, 0.0, 0.0, 3.2], "r²SCAN": [-4.0, -7.6, -11.7, 0.0, 0.0, 3.1], "RPBE": [-3.3, -6.7, -9.1, 0.0, 0.0, 3.0]}, "relaxation_volume_Å3": {"PBEsol": -10.5, "r²SCAN": -10.6, "RPBE": -9.6}}, "hop": {"largest_moves_between_its_ends": "Cu by (-1.6, 2.7, 0.0) Å", "barrier_eV": {"PBEsol": 0.85, "r²SCAN": 0.99, "RPBE": 0.76}, "migration_dipole_eV": {"PBEsol": [4.6, 0.9, -0.5, 0.0, 0.0, 3.2], "r²SCAN": [4.3, 0.8, -3.1, 0.0, 0.0, 3.1], "RPBE": [4.4, 1.0, -0.3, 0.0, 0.0, 3.0]}, "migration_volume_Å3": {"PBEsol": 2.3, "r²SCAN": 0.9, "RPBE": 2.6}, "slopes_of_the_barrier": {"meV_per_%_of_biaxial_strain": {"(0 0 1)": {"PBEsol": -60, "r²SCAN": -75, "RPBE": -56}}, "meV_per_%_of_strain_under_uniaxial_stress": {"[1 0 0], [1 1 0]": {"PBEsol": -44, "r²SCAN": -48, "RPBE": -41}, "[0 1 0]": {"PBEsol": 36, "r²SCAN": 26, "RPBE": 31}}}, "classical_rates_with_an_assumed_prefactor_of_1e13_per_s": {"at_400_°C": {"log10_of_hops_per_s": {"PBEsol": 6.6, "r²SCAN": 5.6, "RPBE": 7.3}, "factor_at_1_GPa_of_pressure": {"PBEsol": 0.78, "r²SCAN": 0.91, "RPBE": 0.75}, "range_of_the_methods_in_decades": 1.7}}}, "agreement_of_the_methods": "Each of the defect's volumes and slopes has 3 methods. Of the 6 that aren't close to zero, they agree on every sign, and their range is a median 20% of the largest size.", "series_in_PBEsol": {"hydrostatic_pressure": {"volume_change_%": [-1.5, 0.0, 1.5], "pressure_GPa": [1.85, 0.0, -1.74], "lowest_form": {"mean_distance_from_Cu_to_its_11_nearest_Ti_Å": [2.801, 2.818, 2.835], "mean_distance_from_an_empty_site_of_Ti_to_its_neighbours_Å": [2.815, 2.836, 2.857]}, "saddle": {"mean_distance_from_Cu_to_its_4_nearest_Ti_Å": [2.619, 2.631, 2.645], "mean_distance_from_an_empty_site_of_Ti_to_its_neighbours_less_any_that_has_left_its_site_Å": [2.844, 2.862, 2.88]}, "barrier_eV": [0.875, 0.849, 0.823]}, "biaxial_strain_on_(0 0 1)": {"strain_%": [-2.0, -1.0, 0.0, 1.0, 2.0], "stress_GPa": [-4.26, -2.1, 0.0, 2.02, 3.93], "volume_change_per_unit_strain": 1.18, "lowest_form": {"mean_distance_from_Cu_to_its_11_nearest_Ti_Å": [2.793, 2.806, 2.818, 2.829, 2.839], "mean_distance_from_an_empty_site_of_Ti_to_its_neighbours_Å": [2.813, 2.825, 2.836, 2.846, 2.855]}, "saddle": {"mean_distance_from_Cu_to_its_4_nearest_Ti_Å": [2.61, 2.619, 2.631, 2.646, 2.666], "mean_distance_from_an_empty_site_of_Ti_to_its_neighbours_less_any_that_has_left_its_site_Å": [2.844, 2.853, 2.862, 2.87, 2.878]}, "barrier_eV": [0.958, 0.906, 0.849, 0.786, 0.714]}, "uniaxial_stress_along_[1 0 0]_unless_another_is_named": {"strain_%": [-1.0, 0.0, 1.0], "stress_GPa": [-1.24, 0.0, 1.11], "volume_change_per_unit_strain": 0.34, "lowest_form": {"direction": ["[1 0 0]", null, "[1 1 0]"], "mean_distance_from_Cu_to_its_11_nearest_Ti_Å": [2.814, 2.818, 2.821], "mean_distance_from_an_empty_site_of_Ti_to_its_neighbours_Å": [2.832, 2.836, 2.838]}, "saddle": {"direction": ["[0 1 0]", null, "[1 0 0]"], "mean_distance_from_Cu_to_its_4_nearest_Ti_Å": [2.646, 2.631, 2.644], "mean_distance_from_an_empty_site_of_Ti_to_its_neighbours_less_any_that_has_left_its_site_Å": [2.862, 2.862, 2.865]}, "barrier_eV": [0.831, 0.849, 0.836]}}, "run_times": ["PBEsol relaxation and search for lower states of the perfect supercell, in the DFT code (96 atoms): 50 s on 32 vCPUs (AMD EPYC).", "PBEsol relaxation and search for lower states, in the DFT code (95 atoms): 552 s on 32 vCPUs (Intel Xeon).", "PBEsol relaxations and searches for lower states under strain of the perfect supercell, in the DFT code, 5 runs (96 atoms): 106 to 193 s each on 32 vCPUs (AMD EPYC).", "PBEsol relaxations and searches for lower states under strain, in the DFT code, 3 runs (95 atoms): 665 to 1,319 s each on 32 vCPUs (AMD EPYC, Intel Xeon).", "PBEsol saddle search, in the DFT code (95 atoms): 496 s on 32 vCPUs (Intel Xeon).", "PBEsol saddle search and search for lower states, in the DFT code (95 atoms): 214 s on 32 vCPUs (AMD EPYC).", "PBEsol saddle searches and searches for lower states under strain, in the DFT code, 3 runs (95 atoms): 443 to 1,590 s each on 32 vCPUs (AMD EPYC, Intel Xeon).", "r²SCAN relaxation and search for lower states of the perfect supercell, in the DFT code (96 atoms): 77 s on 32 vCPUs (AMD EPYC).", "r²SCAN relaxation and search for lower states, in the DFT code (95 atoms): 1,494 s on 32 vCPUs (AMD EPYC).", "r²SCAN saddle search and search for lower states, in the DFT code (95 atoms): 1,988 s on 32 vCPUs (Intel Xeon).", "RPBE relaxation and search for lower states of the perfect supercell, in the DFT code (96 atoms): 51 s on 32 vCPUs (AMD EPYC).", "RPBE relaxation and search for lower states, in the DFT code (95 atoms): 535 s on 32 vCPUs (Intel Xeon).", "RPBE saddle search and search for lower states, in the DFT code (95 atoms): 697 s on 32 vCPUs (Intel Xeon)."]}